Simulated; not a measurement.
{"formula": "YScBrCl2", "space_group": "C2/m", "property": "refractive index and optical absorption", "method": {"name": "r²SCAN+rVV10 by independent particles, moved to HSE06's gap, without excitons, local fields, phonons or spin–orbit coupling", "program": "dft", "known_error": "In our tests on 54 crystals with direct gaps over 1.2 eV, it missed the refractive index measured below the gap by 3% on average, while Abbe numbers were about a quarter too high, and absorption near the edge was often only half the measured."}, "notes": ["Local fields would lower the index and the absorption most for light polarised perpendicular to its layers. In our tests on four layered semiconductors, that index less the one within the layers was 0.2 to 0.6 too high, so a large birefringence may be half the real one, and a small one many times too small or of the wrong sign.", "The onsets share the error of HSE06's gap. In our tests on 150 semiconductors to which it gave 1 to 4 eV, HSE06 missed the measured gap by 0.3 eV on average, and was up to about 1 eV too narrow in ionic ones.", "Coordinates of k are in the reciprocal axes of the conventional cell."], "caution": "The crystal's structure or ground state is in some doubt; see the notes after the results.", "values": {"refractive_index_at_long_wavelengths": 2.63, "electronic_permittivity": 6.93, "refractive_index_at_589_nm": 2.26, "refractive_index_at_589_nm_by_polarisation": {"along b": 2.63, "at 19° from a": 1.94, "at 14° from c": 2.31}, "birefringence_at_long_wavelengths": 0.157, "birefringence_at_589_nm": 0.685, "abbe_number": null, "onset_of_direct_absorption_at_1_per_μm_eV": 1.34, "onset_above_band_gap_eV": 0.2, "onset_of_direct_absorption_at_10_per_μm_eV": 1.4, "direct_absorption_at_589_nm_per_μm": 34, "efficiency_of_an_ideal_solar_cell_0.5_μm_thick_by_direct_absorption_percent": 27.3}, "structure": {"cell": {"a": 16.312, "b": 3.669, "c": 10.767, "beta": 123.52}, "sites": [["Y", "4i", 0.1371, 0, 0.2861], ["Sc", "4i", 0.4237, 0, 0.0376], ["Br", "4i", 0.2271, 0, 0.1263], ["Cl", "4i", 0.0433, 0, 0.7655], ["Cl", "4i", 0.3396, 0, 0.502]], "relaxed_in": "r²SCAN+rVV10", "starting_structure": "a calculated one from the Open Quantum Materials Database"}, "ground_state": {"method": "r²SCAN+rVV10", "program": "dft", "energy_above_hull_meV_per_atom": 20, "magnetic_order": "none"}, "notes_on_the_results": {"notes": ["Every transition is moved up by 0.38 eV, which makes the least direct gap 1.29 eV, as in HSE06. The band gap in HSE06 is 1.14 eV, and without phonons nothing is absorbed between the two.", "The transition across r²SCAN+rVV10's least direct gap, at a point near k = (0, 0.37, 0), is weak: its Kane energy 2|p|²/m is 0.02 eV, as a mean over polarisations. No transition at that point up to 3.0 eV higher has a mean Kane energy of 1 eV.", "The polarisations' onsets lie close together: their spread, from where one reaches 1 per μm to where all do, is 0.04 eV.", "Up to 8 eV, the mean ε₂, smoothed by 0.1 eV, has peaks of 8.1 at 1.6 eV, 7.6 at 2.1 eV, 3.4 at 3.2 eV and 3.3 at 5.0 eV.", "Light of 589 nm lies above the direct gap, so the index there is the real part of a complex one, which we haven't tested and which can change fast with the wavelength. The mean index doesn't rise from 656 nm to 486, where it is 2.75 and 1.96, so it has no Abbe number.", "Sunlight (AM1.5G) offers 42.9 mA/cm² above the band gap of 1.14 eV, of which a film 500 nm thick on a mirror, with no reflection at its front, absorbs 35.3 by direct transitions. With only the radiative loss of a perfect absorber with that gap, a film's efficiency would be 27.3%.", "The remaining notes are on the crystal's structure and ground state.", "At its size, the gap in r²SCAN+rVV10 is typically 20 to 40% too narrow, by our tests, and can be under half the real one."]}, "run_times": {"this_property": ["HSE06 single point with band energies (10 atoms, 81 k-points, bands at 9 k-points): 15 s on 16 vCPUs (AMD EPYC).", "r²SCAN+rVV10 single point with independent-particle optics (10 atoms, 144 k-points, 112 bands, k·p interpolation between the k-points): 40 s on 16 vCPUs (Intel Xeon).", "r²SCAN+rVV10 single point with independent-particle optics (10 atoms, 144 k-points, 1 k-point for the optics, 36 empty bands): 20 s on 16 vCPUs (Intel Xeon).", "Together these used 20 vCPU-minutes."]}}